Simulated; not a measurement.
{"fragment": "CF", "formula": "CF", "face": "Cu(111)", "about": "Part of a network of reactions for the thermal atomic layer deposition of Cu on itself. The slab was cut from the crystal at rev-vdW-DF2's lattice (a = 3.608 Å), and is 6.2 Å thick, with its lowest 50% of atoms held. In rev-vdW-DF2's tests of this slab with Cl, CO and an adatom, a finer k-mesh than the energies' moved an energy of adsorption by up to 0.02 eV (1.4%), a wider cell (where the site was the same) by 0.03 eV (2.2%), and more held layers by 0.04 eV (3.0%), where the percentages are of those energies' mean size.", "method": "Plane-wave PAW DFT. rev-vdW-DF2 made the structures and vibrations, from starts that learned potentials proposed, and r²SCAN+rVV10, optB88-vdW and RPBE are single points on those structures. optB88-vdW is close kin to rev-vdW-DF2, so their agreement shows little, and RPBE has no dispersion, so it binds large fragments too weakly. A star marks what is adsorbed. Each fragment is alone in its cell on a clean face, where a film that grows is crowded and rough. Energies are electronic, with no zero-point energy unless they say so. The slab is Cu64, with its lowest 32 atoms held, in a cell of 0.90 nm² by 22.5 Å, with a dipole correction. Its k-mesh is 2×2 shifted for structures and 4×4 shifted for energies, which are extrapolated from a Gaussian smearing of 0.2 eV. Each energy had a search for lower electronic states. rev-vdW-DF2's also tested for a magnet, and the other methods have spin only where it found one. Free molecules and solids were relaxed in rev-vdW-DF2 too, in cells and meshes of their own, and each method has one cutoff for them and the slab. Atoms count as bonded within 1.22 times the sum of their covalent radii plus 0.1 Å, and hollows of different stacking aren't told apart. Wavenumbers are with the slab held still, so by the reduced mass the stretch of a bond to one of its atoms is too low, by up to about half where that atom is much the lighter.", "search": "The learned potential PET-MAD relaxed 40 starts, which were made by docking it at random sites. It then tried 16 changes to the lowest. Another learned potential relaxed 48 more starts. DFT relaxed 2 of the proposed structures.", "known_errors": ["Against 9 binding energies of H, O and small molecules on Ru, Rh and Ir, derived from measurements, the mean absolute error was 0.33 eV (29% of the mean size) in rev-vdW-DF2, 0.49 (43%) in r²SCAN+rVV10, 0.33 (29%) in optB88-vdW and 0.29 (25%) in RPBE. In rev-vdW-DF2, all of them were too strong. RPBE's error is mostly that of NH₃ and two alkanes, which it binds too weakly or not at all. In rev-vdW-DF2, 7 differences between them of over 0.2 eV (0.61 on average) were 25% off, and 100% had the right sign. So rev-vdW-DF2 missed our pass mark (0.2 eV and 25%, with differences under 50% off and 85% right in sign). Trends between faces are barely tested. No measured case had a halogen, a precursor or a large ligand, or was on Mo or a compound.", "A random 75 early fragments were searched again, about three times as hard and from another seed. In rev-vdW-DF2 that found a state over 0.1 eV lower (3% of a mean formation energy) in 6 of them, by at most 0.8 eV. The larger ones among them had had about 50 to 65 starts on PET-MAD, where later ones have 112."], "formation_energy_eV": {"reaction": "CH4(g) + HF(g) → CF* + 2.5 H2(g)", "rev-vdW-DF2": 3.05, "r²SCAN+rVV10": 3.12, "optB88-vdW": 3.05, "RPBE": 3.53, "range": "0.48 eV, 15% of their mean size (0.07 eV without RPBE)", "signs": "agree"}, "in_rev-vdW-DF2": {"bonded": "C to 3 Cu", "bonds_to_the_slab_Å": {"C1–Cu(s)": [1.92, 1.92, 1.93]}, "own_bonds_Å": {"C1–F2": 1.33}, "bader_charge_e": -0.47, "bader_charges_e": {"C1": 0.15, "F2": -0.62}, "work_function_eV": {"clean": 5.02, "with_it": 5.12}, "d_band_centre_of_the_bonded_atoms_when_clean_eV": -2.44, "largest_move_of_a_slab_atom_Å": 0.1, "wavenumbers_cm-1": "135 140 330 379 418 1130", "poses_and_their_eV_above_it_on_the_structures_mesh": [["C to 3 Cu", 0.0], ["C to 3 Cu", 0.04]], "structure_Å": "C1 0.00 0.00 1.25; F2 -0.01 0.01 2.58; Cu(s) -0.04 -1.52 0.08; Cu(s) -1.34 0.77 0.09; Cu(s) 1.29 0.80 0.08"}, "run_times": ["a search for a fragment's poses with the learned potential PET-MAD (66 atoms): 81 s on 16 vCPUs (Intel Xeon).", "relaxations with a learned potential, and not DFT (66 atoms): 4 s on one shared H100.", "rev-vdW-DF2 relaxation of a slab, 3 runs (64 to 66 atoms): 33 to 44 s each on 16 vCPUs (AMD EPYC).", "rev-vdW-DF2 single point on a slab, with a search for lower electronic states, 3 runs (64 to 66 atoms): 61 to 898 s each on 16 vCPUs (AMD EPYC, Intel Xeon).", "r²SCAN+rVV10 single point on a slab, with a search for lower electronic states, 2 runs (64 to 66 atoms): 156 to 321 s each on 16 vCPUs (AMD EPYC, Intel Xeon).", "optB88-vdW single point on a slab, with a search for lower electronic states, 2 runs (64 to 66 atoms): 51 to 176 s each on 16 vCPUs (AMD EPYC, Intel Xeon).", "RPBE single point on a slab, with a search for lower electronic states, 2 runs (64 to 66 atoms): 37 to 42 s each on 16 vCPUs (AMD EPYC).", "rev-vdW-DF2 force constants of an adsorbate by finite differences in the DFT code (66 atoms): 251 s on 16 vCPUs (AMD EPYC)."]}